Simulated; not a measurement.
{"formula": "V12NiSn3", "space_group": "Pmmm", "property": "Mössbauer parameters", "of": {"nucleus": "119Sn"}, "method": {"name": "r²SCAN", "program": "dft", "known_error": "In our tests its isomer shifts missed 27 measured ones by 0.12 mm/s on average, and its splittings were typically a quarter off, and too large for tin(II)."}, "notes": ["The parameters are for atoms at rest. Velocities are for the γ ray of 23.87 keV. The splitting has the sign of eQVzz, for the excited level's tabulated quadrupole moment Q of −132 mb (Stone, IAEA, INDC(NDS)-0833, 2021). A site's number counts its element's sites in the structure's order.", "The hyperfine field rests on the calculated magnetic order, leaves out its orbital and dipolar parts, and isn't given as a value. At Sb in Pd₂MnSb it was 15% too large (Phys. Rev. C 13, OSTI 7362589).", "The isomer shift is against CaSnO₃ or SnO₂, from the density at the nucleus by a straight line that is fitted to the measured shifts of 27 sites. How well it ranks similar crystals hasn't been tested.", "Spin–orbit coupling is left out, which can move the gradients at and beside Sn. In our tests it moved some heavy elements' by next to nothing, and Bi's in Bi₂Se₃ by over half.", "The gradients are those of the magnetic state, whose order, uneven filling of the orbitals or slight distortion can give a site a gradient or an asymmetry that the structure's symmetry forbids.", "The remaining notes are on the crystal's structure and ground state.", "r²SCAN can give a metal moments that are too large, or that the real one lacks, and can choose the wrong order."], "caution": "The crystal's structure or ground state is in some doubt; see the notes after the results.", "values": {"sites": {"Sn1": {"isomer_shift_mm_per_s": 1.45, "quadrupole_splitting_mm_per_s": -0.5, "Vzz_1e21_V_per_m2": 5.98, "asymmetry": 0.08, "Vzz_axis": "at 76° to its shortest bond (to V)", "contact_hyperfine_field_T": null}, "Sn2": {"isomer_shift_mm_per_s": 1.47, "quadrupole_splitting_mm_per_s": -0.09, "Vzz_1e21_V_per_m2": 0.98, "asymmetry": 0.66, "Vzz_axis": "at 65° to its shortest bond (to V)", "contact_hyperfine_field_T": null}}, "mean_isomer_shift_mm_per_s": 1.47}, "structure": {"cell": {"a": 4.912, "b": 4.923, "c": 9.857}, "sites": [["V", "2m", 0, 0.2633, 0], ["V", "2n", 0, 0.2462, 0.5], ["V", "2s", 0.5, 0, 0.1163], ["V", "2s", 0.5, 0, 0.3715], ["V", "4x", 0.256, 0.5, 0.2355], ["Ni", "1f", 0.5, 0.5, 0], ["Sn", "1h", 0.5, 0.5, 0.5], ["Sn", "2q", 0, 0, 0.2484]], "relaxed_in": "r²SCAN", "starting_structure": "a guess, made by putting other elements into a known structure and scaling its cell"}, "ground_state": {"method": "r²SCAN", "program": "dft", "energy_above_hull_meV_per_atom": 57, "magnetic_order": "antiferromagnetic"}, "notes_on_the_results": {"notes": ["At Sn1 the calculation gives a contact hyperfine field of zero.", "At Sn2 the calculation gives a contact hyperfine field of zero.", "By Löwdin's projections, Sn1's valence shell holds 1.35 s and 3.44 p electrons, of which the p orbital along the axis of Vzz holds 1.13 electrons, and the two across it 1.16 each on average; Sn2's valence shell holds 1.34 s and 3.42 p electrons, of which the p orbital along the axis of Vzz holds 1.14 electrons, and the two across it 1.14 each on average. These counts move charge from anions to cations, so they compare only between sites with like neighbours, and to about 0.03 electron. In our tests an imbalance of under 0.2 electron followed the gradient poorly. In a few test crystals an s electron was worth about +3.6 mm/s of shift, and a p electron −0.4.", "The remaining notes are on the crystal's structure and ground state.", "In its magnetic order, a distortion strains the crystal by up to 0.3% and shifts atoms by up to 0.08 Å, which is averaged out in the structure that is given."]}, "run_times": {"this_property": ["r²SCAN single point with electric field gradients, 2 runs (16 atoms, spin-polarised): 5.9 min (360 k-points) and 7.5 min (800 k-points) on 16 vCPUs.", "r²SCAN single point (16 atoms, 384 k-points, spin-polarised): 5.3 min on 16 vCPUs (AMD EPYC).", "Together these used 5.0 vCPU-hours."]}}